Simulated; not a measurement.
{"formula": "Ca2Fe2O5", "space_group": "Pnma", "property": "relaxed structure and ground state", "method": {"name": "LAK", "program": "VASP 6.6.1", "in_general": "The crystal is relaxed with density functional theory in VASP, a plane-wave PAW code, using LAK, a meta-GGA functional, with spin. DFT starts from a learned potential's guess (PET-MAD or PET-OMat) where that lies near the starting structure, and from the starting structure too where the guess goes far. A few collinear magnetic orders are tried wherever a moment survives, and the relaxation keeps the starting symmetry unless such an order lowers it. All this is at 0 K, for perfectly ordered crystals, without zero-point energy, spin–orbit coupling, a Hubbard U or long-range dispersion forces. VASP gives the energies, forces and stresses, and our own optimiser moves the atoms and the cell, with the stress corrected for the finite cutoff."}, "values": {"volume_Å3_per_atom": 12.63, "density_g_per_cm3": 3.97, "formation_energy_eV_per_atom": -2.513, "band_gap_eV": 1.77, "least_direct_gap_eV": 1.84, "magnetic_order": "antiferromagnetic", "net_spin_moment_μB_per_formula_unit": 0.0, "largest_atomic_spin_moment_μB": 3.85}, "structure": {"cell": {"a": 5.475, "b": 14.786, "c": 5.614}, "sites": [["Ca", "8d", 0.0302, 0.1089, 0.4785], ["Fe", "4a", 0, 0, 0], ["Fe", "4c", 0.0545, 0.25, 0.9364], ["O", "4c", 0.3997, 0.25, 0.8714], ["O", "8d", 0.03, 0.6409, 0.923], ["O", "8d", 0.2262, 0.5181, 0.2737]], "relaxed_in": "LAK", "starting_structure": "a measured one from the Crystallography Open Database", "before_relaxation": {"space_group": "Pnma", "cell": {"a": 5.425, "b": 14.784, "c": 5.593}, "sites": [["Ca", "8d", 0.0184, 0.1079, 0.4769], ["Fe", "4a", 0, 0, 0], ["Fe", "4c", 0.0538, 0.25, 0.9346], ["O", "4c", 0.4035, 0.25, 0.8797], ["O", "8d", 0.0267, 0.641, 0.9226], ["O", "8d", 0.2371, 0.5162, 0.2625]]}}, "measured": ["Measured at 300 K: a = 5.425 Å, b = 14.784 Å and c = 5.593 Å (Kagomiya et al., Physical Chemistry Chemical Physics, 2017; COD 7229416). The relaxed volume is 1.3% larger. In the measured cell, the relaxed fractional coordinates put every atom within 0.10 Å of its measured place."], "notes_on_the_results": {"notes": ["Relaxed Ca₂Fe₂O₅: space group Pnma, 36 atoms in the primitive cell, 12.63 Å³ per atom, 3.97 g/cm³", "Neighbours: Ca has 7 O (6 at 2.33 to 2.52 and 1 at 2.88 Å) [1 more O at 3.12 Å]. Fe1 has 6 O (2 at 1.98, 2 at 1.99 and 2 at 2.13 Å) [FeO₆ octahedron, angles 87 to 93°]. Fe2 has 4 O (2 at 1.85 and 2 at 1.92 Å) [FeO₄ tetrahedron, angles 105 to 121°]. O1 has 2 Fe at 1.92 Å (127° apart) and 2 Ca at 2.36 Å. O2 has 2 Fe at 1.85 and 2.13 Å and 2 Ca at 2.33 and 2.47 Å. O3 has 2 Fe at 1.98 and 1.99 Å (161° apart) and 4 Ca (3 at 2.39 to 2.52 and 1 at 2.88 Å). The shortest Ca–Fe distance is 3.04 Å, Ca–Ca 3.25 Å and Fe–Fe 3.45 Å.", "Formation energy: −2.513 eV per atom, from fcc Ca (space group Fm-3m), ferromagnetic bcc Fe (space group Im-3m) and O₂ molecules.", "Magnetism: antiferromagnetic, with no net moment. Spins are opposed in all of the Fe2–Fe2 pairs at 3.45 Å and in all of the Fe1–Fe2 pairs at 3.73 Å. The spins form alternating (120) layers, 2.2 Å apart. The pairs that O bridges at over 140° are Fe–O–Fe at 3.92 Å (161°), all opposed. The moments within atomic spheres, whose radii are about 0.4 of each atom's shortest bond and so grow with it, are Fe1 ±3.85, Fe2 ±3.63, O2 ±0.13 μB.", "This is the lowest state found from 32 collinear starts. On the structure relaxed from parallel spins, rougher runs with fewer k-points give the states these energies in meV per Fe, by the share of pairs that are opposed: this order (all of Fe2–Fe2 at 3.46 Å, all of Fe1–Fe2 at 3.74 Å, all of Fe1–Fe1 at 3.94 Å and none at 7.41 Å), −258; all of Fe2–Fe2 at 3.46 Å, half of Fe1–Fe2 at 3.74 Å, all of Fe1–Fe1 at 3.94 Å and all at 7.41 Å, −216; all of Fe2–Fe2 at 3.46 Å, half of Fe1–Fe2 at 3.74 Å, all of Fe1–Fe1 at 3.94 Å and none at 7.41 Å, −215; parallel, 0. With each relaxed and with the full k-points, this state lies 272 meV per Fe below parallel spins. The list leaves out further states, from −205 up. In the list, the state at 0 is a metal.", "Band gap (LAK): 1.77 eV, indirect, from the zone-boundary point k = (0, 0, 0.5) to the zone-boundary point k = (0.5, 0, 0). The least direct gap is 1.84 eV, at the zone-boundary point k = (0, 0, 0.5). Here k is in the reciprocal axes of the conventional cell."]}, "run_times": {"this_calculation": ["The learned potential PET-OMat, first guess at the structure, which DFT may not use (36 atoms): 10 s on 4 vCPUs (AMD EPYC).", "VASP, LAK single point, 2 runs (36 atoms, light settings): 28 min (12 k-points, spin-polarised) and 2.0 h (32 k-points) on 4 vCPUs (AMD EPYC).", "VASP, LAK single point, 33 runs (spin-polarised): from 12 min (36 atoms, 32 k-points, light settings) to 98 min (72 atoms, 16 k-points, light settings) on 16 vCPUs, summing to 12 h.", "The learned potential PET-OMat, finite-difference Hessian to precondition DFT's relaxation, 2 runs (36 atoms): 10 to 12 s each on 4 vCPUs.", "VASP, LAK relaxation (36 atoms, 50 k-points, spin-polarised, 3 steps): 40 min on 32 vCPUs (AMD EPYC).", "VASP, LAK relaxation (36 atoms, 12 k-points, spin-polarised, 6 steps): 55 min on 16 vCPUs (Intel Xeon).", "VASP, LAK single point with band energies (36 atoms, 50 k-points, bands at 104 k-points, spin-polarised): 61 min on 32 vCPUs (Intel Xeon).", "Together these used 268 vCPU-hours."]}}